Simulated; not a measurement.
{"formula": "SrBeAsH", "space_group": "P3m1", "property": "effective masses", "method": {"name": "r²SCAN without spin–orbit coupling or phonons, as the bare bands' conductivity masses, averaged over each edge's carriers at 300 K", "program": "The DFT code and BoltzTraP2 26.3.1", "known_error": "In our tests against HSE06 with spin–orbit coupling, r²SCAN's mean masses were 8% off for the electrons of 12 semiconductors and 13% off for the holes of nine, which were mostly too light."}, "notes": ["A carrier's mass is the harmonic mean over directions.", "The distance to the next band is the least at one k-point, among the states within 0.1 eV of the edge.", "The remaining notes are on the crystal's structure and ground state.", "The gap in r²SCAN is typically 20 to 30% too narrow, by our tests."], "structure": {"cell": {"a": 3.999, "c": 4.719}, "sites": [["Sr", "1a", 0, 0, 0], ["Be", "1b", "1/3", "2/3", 0.4327], ["As", "1c", "2/3", "1/3", 0.5339], ["H", "1b", "1/3", "2/3", 0.1236]], "relaxed_in": "r²SCAN", "starting_structure": "a calculated one from the Alexandria database"}, "values": {"electron_mass_mₑ": 0.54, "electron_masses_by_direction_mₑ": {"in the ab plane": 0.44, "along c": 0.99}, "electron_density_of_states_mass_mₑ": 1.6, "effective_density_of_conduction_states_at_300_K_per_cm3": 5.3e+19, "conduction_bottom_at": "M", "distance_to_the_next_conduction_band_eV": 1.53, "hole_mass_mₑ": 0.82, "hole_masses_by_direction_mₑ": {"in the ab plane": 0.76, "along c": 0.96}, "hole_density_of_states_mass_mₑ": 1.1, "effective_density_of_valence_states_at_300_K_per_cm3": 3.1e+19, "valence_top_at": "A", "distance_to_the_next_valence_band_eV": 0.23}, "ground_state": {"method": "r²SCAN", "program": "dft", "energy_above_hull_meV_per_atom": 0, "magnetic_order": "none"}, "run_times": {"this_property": ["r²SCAN single point with band energies, 6 runs (4 atoms, 144 k-points): from 4 s (bands at 1 k-point) to 10 s (bands at 320 k-points) on 4 vCPUs, summing to 42 s.", "BoltzTraP2, band interpolation and Boltzmann transport (4 atoms, 4 bands, 606 irreducible k-points): 10 s on 4 vCPUs (AMD EPYC).", "Together these used 3.5 vCPU-minutes."]}}